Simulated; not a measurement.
{"formula": "Sr2BiAlS5", "space_group": "Cmc2_1", "property": "refractive index and optical absorption", "method": {"name": "r²SCAN by independent particles, moved to HSE06's gap, without excitons, local fields, phonons or spin–orbit coupling", "program": "dft", "known_error": "In our tests on 54 crystals with direct gaps over 1.2 eV, it missed the refractive index measured below the gap by 3% on average, while Abbe numbers were about a quarter too high, and absorption near the edge was often only half the measured."}, "notes": ["If p, d or f levels of Bi form a band edge, spin–orbit coupling mixes them, which can brighten a weak or forbidden transition, though not one that parity forbids, and can shrink the spread between polarisations.", "The onsets share the error of HSE06's gap. In our tests on 56 compounds of Tl, Pb or Bi, HSE06 without spin–orbit coupling missed the measured gap by 0.5 eV on average, and was usually too wide.", "Coordinates of k are in the reciprocal axes of the conventional cell.", "The remaining notes are on the crystal's structure and ground state.", "Without spin–orbit coupling, the gap in r²SCAN of a compound of Pb, Bi or Po can be far wider than the real one, as it is in PbTe and Bi₂Te₃.", "With spin–orbit coupling a gap in r²SCAN is usually too narrow, so it needn't be nearer the real one than the gap without."], "caution": "Some of these results are doubtful; see the notes after them.", "values": {"refractive_index_at_long_wavelengths": 2.47, "electronic_permittivity": 6.12, "refractive_index_at_589_nm": 2.64, "refractive_index_at_589_nm_by_polarisation": {"along a": 2.69, "along b": 2.62, "along c": 2.62}, "birefringence_at_long_wavelengths": 0.06, "birefringence_at_589_nm": 0.078, "abbe_number": 11, "onset_of_direct_absorption_at_1_per_μm_eV": 3.02, "onset_above_band_gap_eV": 0.19, "onset_of_direct_absorption_at_10_per_μm_eV": 3.61, "direct_absorption_at_589_nm_per_μm": 0, "efficiency_of_an_ideal_solar_cell_0.5_μm_thick_by_direct_absorption_percent": 4.0}, "structure": {"cell": {"a": 3.971, "b": 17.741, "c": 12.581}, "sites": [["Sr", "4a", 0, 0.1115, 0], ["Sr", "4a", 0, 0.1262, 0.3504], ["Bi", "4a", 0, 0.2032, 0.646], ["Al", "4a", 0, 0.4505, 0.263], ["S", "4a", 0, 0.0245, 0.6716], ["S", "4a", 0, 0.2867, 0.9951], ["S", "4a", 0, 0.3271, 0.31], ["S", "4a", 0, 0.3484, 0.6729], ["S", "4a", 0, 0.4919, 0.9184]], "relaxed_in": "r²SCAN", "starting_structure": "a calculated one from the Alexandria database"}, "ground_state": {"method": "r²SCAN", "program": "dft", "energy_above_hull_meV_per_atom": 12, "magnetic_order": "none"}, "notes_on_the_results": {"notes": ["Every transition is moved up by 0.39 eV, which makes the least direct gap 2.98 eV, as in HSE06. The band gap in HSE06 is 2.82 eV, and without phonons nothing is absorbed between the two.", "The transition across r²SCAN's least direct gap, at a point near k = (0, 0.73, 0), is weak: its Kane energy 2|p|²/m is 0.33 eV, as a mean over polarisations (0.00 along a, 0.15 along b and 0.83 along c). The first transition at that point whose mean Kane energy is 1 eV or more lies 0.73 eV higher.", "Some polarisation reaches 1 per μm at 2.99 eV, and at 3.37 eV all of them do, a spread of 0.39 eV. By axis, it is first reached at 3.37 eV along a, 3.05 eV along b and 2.99 eV along c.", "Up to 10 eV, the mean ε₂, smoothed by 0.1 eV, has peaks of 11 at 4.8 eV and 7.3 at 6.6 eV.", "Sunlight (AM1.5G) offers 2.9 mA/cm² above the band gap of 2.82 eV, of which a film 500 nm thick on a mirror, with no reflection at its front, absorbs 1.7 by direct transitions. With only the radiative loss of a perfect absorber with that gap, a film's efficiency would be 4.0%.", "Spin–orbit coupling, which is left out, narrows the least direct gap by 0.56 eV, and may move the onsets by as much. The Abbe number would be lower, with the edge so near to blue light. A solar cell's efficiency could be far from this one."]}, "run_times": {"this_property": ["HSE06 single point with band energies (18 atoms, 24 k-points, bands at 5 k-points): 39 s on 16 vCPUs (AMD EPYC).", "r²SCAN single point with independent-particle optics (18 atoms, 81 k-points, 169 bands, k·p interpolation between the k-points): 2.0 min on 4 vCPUs (AMD EPYC).", "r²SCAN single point with independent-particle optics (18 atoms, 81 k-points, 1 k-point for the optics, 56 empty bands): 62 s on 4 vCPUs (AMD EPYC).", "Together these used 23 vCPU-minutes."]}}